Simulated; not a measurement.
{"material": "amorphous Si₅₅Mg₂₄La₂₁ oxide", "family": "silicate glasses and oxynitrides", "design": {"base": "Si", "second": "Mg", "second_percent": 24, "third": "La", "third_percent": 21, "fourth": null, "fourth_percent": 0, "nitrogen": 0}, "nominal_atomic_percent": {"La": 7.91, "Mg": 9.04, "O": 62.34, "Si": 20.72}, "method": "One cell of this glass, which learned potentials quenched from the melt and DFT then relaxed. One cell's values scatter about the glass's. Springs kept the hot anions from pairing. So fast a quench leaves more disorder than a real glass has, and the composition may really crystallise or unmix. VASP then calculated the cells in r²SCAN+rVV10 at one k-point, without spin. A cell counts as relaxed if no force is over 0.15 eV/Å. A learned potential proposes how the ions follow a strain or a field, and directions in which it slides are pinned. That can leave one cell's modulus a fifth too high. The moduli are Voigt's averages, an upper bound. Neighbours are counted within 1.32 times the cation's usual distance to its three nearest anions, and their means are over the cations. The mean bond length averages each kind of bond's median. The formation energy is from the elements' crystals and molecules, whose runs had their own cutoff and k-meshes, with no correction. The electrons' responses are plain r²SCAN's. The spectrum is of independent electrons on a finer mesh, with the empty bands raised by HSE06's shift. Tauc's line is fitted where α is 30,000 to 200,000 per cm, and no gap is given where it ends well below the cells' lowest transitions. The index is at 633 nm, from ε∞ in a finite field, with that spectrum's dispersion.", "check_against_measurements": {"summary": "Against measurements on dense films and bulk glasses of oxides and oxynitrides, this method's mean error, and its root-mean-square error in a change, were: density 1% low and 5% (45 cases); Young's modulus 18% low and 21% (29 cases); index 1% high and 3% (34 cases); dielectric constant κ 3% low and 37% (76 cases); Tauc gap 13% low and 23% (31 cases, and 1 with no value). Over amorphous materials of all sorts, they were 1% high and 2% for 50 bond lengths, and 1% high and 13% for 53 coordination numbers. No formation energy or thermal conductivity was compared.", "properties": {"density": {"bar": "met", "least_change_taken_as_resolved": "12%"}, "Young's modulus": {"bar": "missed, with an error in a change of 21% (23% among films), against a bar of 11% and 64% for predicting no change", "least_change_taken_as_resolved": "26%"}, "refractive index": {"bar": "missed, with an error in a change of 4.1% among films, against a bar of 3.5% and 19% for predicting no change", "least_change_taken_as_resolved": "7%"}, "dielectric constant κ": {"bar": "missed, with an error in a change of 37% (45% among films), against a bar of 15% and 90% for predicting no change", "least_change_taken_as_resolved": "45%"}, "Tauc gap": {"bar": "missed, with an error in a change of 23%, against a bar of 9% and 39% for predicting no change", "least_change_taken_as_resolved": "26%"}, "mean bond length": {"bar": "missed, with an error in a change of 2.7% among films, against a bar of 2% and 22% for predicting no change", "least_change_taken_as_resolved": "4%"}, "mean coordination number": {"bar": "missed, with an error in a change of 13% (15% among films), against a bar of 10% and 69% for predicting no change", "least_change_taken_as_resolved": "17%"}}}, "atoms_in_the_cell": {"La": 8, "Mg": 9, "O": 63, "Si": 21}, "density_g_per_cm3": 3.751, "youngs_modulus_gpa": 79.113, "mean_coordination": 4.868, "mean_bond_length_angstrom": 1.986, "formation_energy_ev_per_atom": -3.167, "static_dielectric_constant": 10.534, "refractive_index": 1.703, "tauc_gap_ev": 6.579, "bulk_modulus_gpa": 61.276, "shear_modulus_gpa": 30.788, "electronic_dielectric_constant": 2.857, "hse06_gap_between_levels_at_gamma_ev": 6.04, "failures": [], "structure_from_the_learned_potential": {"cubic_cell_side_angstrom": 10.917, "positions_angstrom": {"La": [[5.4, 1.547, 2.092], [8.986, 2.305, 2.667], [2.863, 2.56, 4.873], [3.255, 7.597, 9.061], [10.518, 9.045, 0.962], [4.169, 7.913, 3.916], [7.304, 7.381, 9.627], [6.768, 1.344, 6.0]], "Mg": [[10.782, 7.104, 7.341], [5.906, 4.067, 4.428], [0.021, 0.856, 5.444], [1.63, 9.089, 6.047], [6.648, 2.0, 9.719], [1.713, 1.881, 7.864], [4.542, 4.074, 7.581], [6.431, 6.354, 1.999], [5.566, 9.69, 0.161]], "O": [[10.02, 0.69, 1.097], [2.243, 4.297, 2.123], [7.47, 7.871, 1.13], [0.553, 5.099, 0.302], [7.316, 5.34, 5.714], [1.042, 2.442, 0.494], [9.248, 3.195, 7.195], [7.296, 2.781, 0.768], [4.86, 5.82, 5.081], [4.463, 5.984, 2.223], [7.411, 5.125, 3.189], [0.527, 0.045, 9.929], [9.853, 5.126, 9.095], [9.408, 9.991, 8.71], [1.072, 0.845, 3.862], [9.16, 0.716, 4.575], [0.813, 7.375, 5.482], [1.482, 6.172, 8.241], [3.426, 9.039, 6.821], [5.542, 5.824, 7.696], [9.891, 7.281, 10.481], [0.097, 5.072, 6.521], [5.134, 10.755, 5.618], [6.862, 2.284, 3.813], [4.025, 8.919, 1.674], [0.25, 0.546, 7.339], [7.066, 9.301, 7.9], [3.779, 5.452, 9.814], [2.607, 3.918, 7.075], [2.778, 0.758, 6.443], [4.619, 0.042, 8.211], [4.391, 3.56, 3.304], [2.867, 1.663, 9.35], [6.384, 10.303, 1.922], [7.487, 0.938, 8.348], [9.892, 2.195, 9.823], [1.785, 10.313, 1.716], [5.156, 3.004, 6.015], [7.989, 3.614, 9.37], [9.285, 4.115, 4.725], [5.298, 3.351, 9.252], [0.745, 8.958, 7.925], [6.352, 5.177, 10.877], [3.409, 10.119, 10.385], [0.174, 7.783, 2.767], [0.548, 3.45, 8.436], [8.844, 5.059, 0.544], [10.376, 9.309, 4.813], [6.328, 7.744, 6.055], [0.448, 2.715, 5.587], [7.894, 9.675, 5.518], [8.614, 9.502, 2.924], [5.305, 8.042, 9.993], [6.349, 7.993, 3.324], [3.506, 0.838, 3.179], [4.416, 3.687, 0.804], [5.239, 0.859, 10.605], [10.662, 3.691, 2.408], [9.299, 6.778, 4.425], [7.426, 9.911, 10.32], [2.402, 9.502, 4.211], [8.816, 7.56, 7.158], [1.793, 8.271, 0.113]], "Si": [[7.648, 8.493, 6.612], [7.665, 4.127, 10.875], [7.845, 10.391, 8.87], [8.361, 5.456, 4.445], [10.876, 1.357, 10.819], [4.86, 4.447, 10.334], [0.044, 10.323, 8.448], [3.987, 10.576, 6.733], [10.119, 5.71, 10.597], [0.886, 3.861, 1.323], [8.994, 10.044, 4.405], [1.3, 4.699, 7.654], [3.846, 4.514, 2.112], [2.193, 10.799, 3.262], [10.693, 7.688, 4.297], [2.766, 9.346, 0.793], [5.959, 6.174, 6.204], [10.23, 3.751, 6.0], [9.684, 3.468, 8.785], [3.955, 0.581, 9.617], [7.158, 8.953, 2.312]]}}, "structure_relaxed_by_dft": {"cubic_cell_side_angstrom": 10.903, "positions_angstrom": {"La": [[5.382, 1.56, 2.077], [8.981, 2.274, 2.669], [2.856, 2.566, 4.859], [3.227, 7.596, 9.058], [10.495, 9.034, 0.962], [4.193, 7.941, 3.964], [7.291, 7.351, 9.614], [6.762, 1.337, 5.997]], "Mg": [[10.756, 7.093, 7.347], [5.902, 4.054, 4.417], [0.035, 0.868, 5.45], [1.619, 9.064, 6.039], [6.654, 1.994, 9.716], [1.727, 1.892, 7.839], [4.542, 4.05, 7.569], [6.407, 6.363, 1.993], [5.565, 9.677, 0.164]], "O": [[10.009, 0.679, 1.102], [2.221, 4.302, 2.133], [7.478, 7.872, 1.128], [0.558, 5.088, 0.272], [7.302, 5.322, 5.7], [1.055, 2.432, 0.503], [9.231, 3.17, 7.176], [7.297, 2.783, 0.778], [4.835, 5.809, 5.089], [4.444, 5.995, 2.225], [7.384, 5.122, 3.172], [0.524, 0.031, 9.926], [9.83, 5.124, 9.06], [9.394, 9.983, 8.659], [1.057, 0.856, 3.852], [9.154, 0.718, 4.605], [0.816, 7.346, 5.482], [1.48, 6.168, 8.231], [3.422, 9.009, 6.795], [5.56, 5.794, 7.704], [9.901, 7.291, 10.43], [0.084, 5.072, 6.521], [5.148, 10.708, 5.605], [6.847, 2.269, 3.789], [4.035, 8.934, 1.689], [0.267, 0.558, 7.339], [7.041, 9.287, 7.893], [3.762, 5.451, 9.797], [2.602, 3.906, 7.066], [2.782, 0.75, 6.42], [4.608, 0.032, 8.195], [4.377, 3.565, 3.302], [2.856, 1.665, 9.337], [6.393, 10.304, 1.922], [7.474, 0.941, 8.336], [9.878, 2.193, 9.823], [1.778, 10.307, 1.715], [5.151, 2.99, 6.002], [7.979, 3.611, 9.358], [9.269, 4.105, 4.707], [5.295, 3.337, 9.245], [0.758, 8.943, 7.918], [6.331, 5.168, 10.869], [3.4, 10.107, 10.37], [0.172, 7.761, 2.759], [0.543, 3.443, 8.431], [8.827, 5.093, 0.522], [10.379, 9.286, 4.819], [6.304, 7.726, 6.048], [0.464, 2.725, 5.586], [7.886, 9.646, 5.51], [8.621, 9.505, 2.93], [5.299, 8.031, 9.989], [6.365, 7.988, 3.331], [3.506, 0.842, 3.188], [4.396, 3.689, 0.806], [5.239, 0.858, 10.585], [10.607, 3.706, 2.37], [9.275, 6.775, 4.419], [7.433, 9.899, 10.313], [2.394, 9.491, 4.209], [8.793, 7.538, 7.158], [1.802, 8.253, 0.124]], "Si": [[7.623, 8.475, 6.609], [7.656, 4.133, 10.866], [7.835, 10.374, 8.855], [8.345, 5.448, 4.425], [10.87, 1.351, 10.811], [4.842, 4.442, 10.315], [0.053, 10.31, 8.439], [3.987, 10.548, 6.713], [10.115, 5.715, 10.556], [0.875, 3.861, 1.311], [8.999, 10.03, 4.419], [1.294, 4.693, 7.648], [3.824, 4.526, 2.111], [2.184, 10.793, 3.26], [10.685, 7.663, 4.292], [2.768, 9.339, 0.802], [5.948, 6.152, 6.204], [10.21, 3.748, 5.986], [9.665, 3.457, 8.77], [3.948, 0.582, 9.6], [7.167, 8.952, 2.315]]}}, "run_times": ["melt and quench on the learned potential PET-MAD-S 1.6 (with VASP's single points, to correct its pressure), 6 runs (98 to 101 atoms): 6,302 to 7,683 s each on 4 vCPUs (AMD EPYC).", "r²SCAN+rVV10 relaxation in VASP, 6 runs (98 to 101 atoms): 430 to 1,941 s each on 16 vCPUs (AMD EPYC, Intel Xeon).", "r²SCAN response to a field in VASP, 4 runs (98 to 101 atoms): 2,170 to 2,863 s each on 16 vCPUs (AMD EPYC).", "r²SCAN+rVV10 force constants in VASP, 4 runs (98 to 101 atoms): 563 to 1,253 s each on 16 vCPUs (AMD EPYC, Intel Xeon).", "r²SCAN+rVV10 elastic constants in VASP, 6 runs (98 to 101 atoms): 872 to 1,918 s each on 16 vCPUs (AMD EPYC, Intel Xeon).", "HSE06 levels in VASP, 4 runs (98 to 101 atoms): 125 to 272 s each on 16 vCPUs (AMD EPYC, Intel Xeon).", "r²SCAN optical spectrum in VASP, 4 runs (98 to 101 atoms): 655 to 886 s each on 16 vCPUs (AMD EPYC).", "r²SCAN response to a field in VASP (again, by damped steps, as the Born charges had missed their sum rule), 2 runs (98 to 101 atoms): 2,298 to 2,636 s each on 16 vCPUs (AMD EPYC)."]}